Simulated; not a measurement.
{"formula": "TlEuPS4", "space_group": "Pnma", "property": "band gap", "method": {"name": "HSE06, without phonons or spin–orbit coupling", "program": "our DFT code", "known_error": "In our tests on three rock-salt chalcogenides of divalent europium, HSE06's gap was 1 to 1.5 eV narrower than the measured one, and we have no test on its other compounds."}, "notes": ["With divalent europium this gap depends on the code: VASP's is usually about 0.3 eV narrower than our DFT code's.", "Spin–orbit coupling, which is left out, may narrow this gap.", "In our tests on 202 insulators with thallium, it took 0.15 eV off the gap in the median, and up to 1.0.", "HSE06 with spin–orbit coupling isn't set up here for magnets.", "The remaining notes are on the crystal's structure and ground state.", "r²SCAN can make the volume of a compound of divalent Eu 5% too small.", "r²SCAN puts europium's filled 4f states too high, so the real gap may be much wider than r²SCAN's.", "r²SCAN+rVV10 can choose the wrong magnetic order, or give one to a crystal that really has none."], "caution": "The crystal's structure or ground state is in some doubt; see the notes after the results.", "values": {"band_gap_eV": 1.61, "gap_type": "direct", "valence_top_at": "Γ", "conduction_bottom_at": "Γ", "least_direct_gap_eV": 1.61, "band_gap_with_spin_orbit_eV": null}, "structure": {"cell": {"a": 12.06, "b": 6.542, "c": 8.688}, "sites": [["Tl", "4c", 0.1013, 0.25, 0.1274], ["Eu", "4c", 0.1415, 0.25, 0.6077], ["P", "4c", 0.3475, 0.25, 0.8766], ["S", "4c", 0.4343, 0.25, 0.0787], ["S", "4c", 0.4474, 0.25, 0.6875], ["S", "8d", 0.2451, -0.0001, 0.8665]], "relaxed_in": "r²SCAN+rVV10", "starting_structure": "a calculated one from the Materials Project"}, "ground_state": {"method": "r²SCAN+rVV10", "program": "our DFT code", "energy_above_hull_meV_per_atom": 0, "band_gap_eV": 0.1, "band_gap_with_spin_orbit_eV": 0.0, "magnetic_order": "antiferromagnetic", "kind_of_order_is_decided_in_this_method": false}, "notes_on_the_results": {"notes": ["The remaining notes are on the crystal's structure and ground state.", "The magnetic order is undecided, since the lowest states are too close to rank with confidence."]}, "run_times": {"this_property": ["Our DFT code, HSE06 single point with band energies (28 atoms, 18 k-points, bands at 7 k-points, spin-polarised): 2.3 min on 32 vCPUs (AMD EPYC)."]}}